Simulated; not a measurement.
{"formula": "BiCdSe2Cl", "space_group": "C2/m", "property": "refractive index and optical absorption", "method": {"name": "r²SCAN with spin–orbit coupling, by independent particles, with the shift that would give HSE06's gap without the coupling, and without excitons, local fields or phonons", "program": "dft", "known_error": "In our tests it missed 15 measured gaps of compounds of Tl, Pb or Bi by 0.4 eV on average, mostly too low, and eight refractive indices were 4% too high."}, "notes": ["Each transition is smeared by 0.1 eV, which limits how well an onset is placed.", "The remaining notes are on the crystal's structure and ground state.", "Without spin–orbit coupling, the gap in r²SCAN+rVV10 of a compound of Pb, Bi or Po can be far wider than the real one, as it is in PbTe and Bi₂Te₃.", "With spin–orbit coupling a gap in r²SCAN+rVV10 is usually too narrow, so it needn't be nearer the real one than the gap without."], "caution": "Some of these results are doubtful; see the notes after them.", "values": {"refractive_index_at_long_wavelengths": 3.05, "electronic_permittivity": 9.29, "refractive_index_at_589_nm": 3.93, "refractive_index_at_589_nm_by_polarisation": {"at 31° from c": 3.17, "at 28° from a": 4.01, "along b": 4.48}, "birefringence_at_long_wavelengths": 0.517, "birefringence_at_589_nm": 1.303, "abbe_number": null, "onset_of_direct_absorption_at_1_per_μm_eV": 1.96, "onset_above_band_gap_eV": 0.33, "onset_of_direct_absorption_at_10_per_μm_eV": 2.29, "direct_absorption_at_589_nm_per_μm": 3.8, "efficiency_of_an_ideal_solar_cell_0.5_μm_thick_by_direct_absorption_percent": 20.7}, "structure": {"cell": {"a": 13.214, "b": 4.077, "c": 9.764, "beta": 92.37}, "sites": [["Bi", "4i", 0.2712, 0, 0.2953], ["Cd", "2a", 0, 0, 0], ["Cd", "2c", 0, 0, 0.5], ["Se", "4i", 0.087, 0, 0.7553], ["Se", "4i", 0.3587, 0, 0.555], ["Cl", "4i", 0.3723, 0, 0.9221]], "relaxed_in": "r²SCAN+rVV10", "starting_structure": "a calculated one from the Alexandria database"}, "ground_state": {"method": "r²SCAN+rVV10", "program": "dft", "energy_above_hull_meV_per_atom": 15, "magnetic_order": "none"}, "notes_on_the_results": {"notes": ["Every transition is moved up by 0.35 eV, which without the coupling would make the least direct gap 2.00 eV, as in HSE06. The coupling narrows r²SCAN's least direct gap by 0.36 eV, to 1.29 eV, which the shift makes 1.64 eV. It narrows r²SCAN's band gap by 0.36 eV, and the same change turns the 1.99 eV in HSE06 into 1.63 eV.", "Direct absorption that is under 1 per μm, but can still matter in a thick piece, begins at the least direct gap of 1.64 eV. The absorption at 589 nm is rough: near that height above the edge, a sum on this k-mesh without the coupling is up to 70% off the converged absorption. The absorption that is given below without the coupling is the converged one.", "The polarisations' onsets lie close together: their spread, from where one reaches 1 per μm to where all do, is 0.03 eV.", "Up to 9 eV, the mean ε₂, smoothed by 0.1 eV, has peaks of 12 at 2.7 eV and 13 at 4.4 eV.", "Light of 589 nm lies above the direct gap, so the index there is the real part of a complex one, which we haven't tested and which can change fast with the wavelength. The mean index rises by 0.5084 from 656 to 486 nm, for an Abbe number of 5.8, which doesn't count, since the crystal absorbs at or near those wavelengths.", "Sunlight (AM1.5G) offers 24.6 mA/cm² above the band gap of 1.63 eV, of which a film 500 nm thick on a mirror, with no reflection at its front, absorbs 17.0. With only the radiative loss of a perfect absorber with that gap, a film's efficiency would be 20.7%.", "Without the coupling, by the same functional and shift, absorption would reach 1 per μm at 2.49 eV, which is 0.50 eV above its band gap of 1.99 eV; the spread between polarisations would be 0.16 eV; at 589 nm the absorption would be 0.04 per μm and the index 3.38; a film's efficiency would be 11.2%.", "The remaining notes are on the crystal's structure and ground state.", "The crystal lies 15 meV per atom above another structure of this formula, one from our own calculations in space group Pnma."]}, "run_times": {"this_property": ["r²SCAN single point, 2 runs (10 atoms): 12 s (40 k-points) and 22 s (144 k-points) on 4 vCPUs (Intel Xeon).", "r²SCAN single point with band energies (10 atoms, 40 k-points, bands at 98 k-points): 8 s on 16 vCPUs (Intel Xeon).", "r²SCAN single point with band energies, 2 runs (10 atoms, 40 k-points): 17 s (bands at 25 k-points) and 23 s (bands at 47 k-points) on 4 vCPUs (Intel Xeon).", "HSE06 single point with band energies (10 atoms, 48 k-points, bands at 5 k-points): 20 s on 16 vCPUs (AMD EPYC).", "r²SCAN+SOC single point with band energies (10 atoms, 40 k-points, with a search for the band edges over many further k-points): 17 s on 16 vCPUs (Intel Xeon).", "r²SCAN+SOC single point with independent-particle optics (10 atoms, 48 k-points, 1,296-point k-mesh for the optics, 244 bands): 9.8 min on 16 vCPUs (Intel Xeon).", "r²SCAN single point with independent-particle optics (10 atoms, 48 k-points, 1,296-point k-mesh for the optics, 122 bands): 89 s on 16 vCPUs (Intel Xeon).", "r²SCAN single point with independent-particle optics (10 atoms, 81 k-points, 122 bands, k·p interpolation between the k-points): 73 s on 4 vCPUs (Intel Xeon).", "Together these used 3.4 vCPU-hours."]}}